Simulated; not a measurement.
{"formula": "Y3RuSe", "space_group": "P2_1/m", "property": "relaxed structure and formation energy", "method": {"name": "r²SCAN+rVV10", "program": "dft", "known_error": "On compounds with a large volume per atom in our tests, it missed measured formation enthalpies by 0.06 eV per atom and volumes by 1.7% on average. Its competing phases and elements may have used any of our builds. Put on one zero, their energies agreed within 0.13 meV per atom in nine of ten, but about one magnetic run in fifty ended in another state."}, "notes": ["The hull is built from a list of measured and predicted phases of these elements, in the same method. Most of those were relaxed by a learned potential and then loosely by DFT, which in a few left the potential's cell as it was.", "In our tests the cohesive energies of 22 transition metals missed by 0.4 eV per atom on average, and a compound carries its elements' errors in proportion.", "The states at the Fermi level are averaged over about 0.1 eV.", "A label such as Y1 counts that element's sites, in the structure's order.", "The formation energy is relative to hcp Y (ferromagnetic in r²SCAN+rVV10, unlike the real metal; the moments lower that metal by about 40 meV per Y atom), hcp Ru and trigonal Se.", "Our list of phases has no other structure of this formula, so none was compared."], "caution": "Some of these results are doubtful; see the notes after them.", "values": {"formation_energy_eV_per_atom": -0.908, "energy_above_hull_meV_per_atom": 107, "cohesive_energy_eV_per_atom": 5.39, "band_gap_eV": 0.0, "states_at_fermi_level_per_eV_per_atom": 0.67, "unenhanced_sommerfeld_coefficient_mJ_per_K2_per_mol_of_atoms": 1.58, "density_g_per_cm3": 5.71, "volume_Å3_per_atom": 25.96, "magnetic_order": "antiferromagnetic", "kind_of_order_is_decided_in_this_method": true, "net_moment_μB_per_formula_unit": 0.0, "dimensions_of_bonding": 3, "is_polar": false, "nearest_neighbours_Å": {"Y–Ru": 2.82, "Y–Se": 2.87}, "neighbours": {"Y1": "2 Ru at 2.82 Å, 1 Se at 2.87 Å and 6 Y at 3.46 to 3.71 Å", "Y2": "3 Ru (1 at 2.87 and 2 at 2.91 Å), 2 Se at 2.94 Å and 3 Y (2 at 3.46 and 1 at 3.52 Å)", "Y3": "2 Ru at 2.88 Å, 3 Se at 2.91 Å and 1 Y at 3.46 Å", "Ru": "7 Y at 2.82 to 2.91 Å", "Se": "6 Y (1 at 2.87, 3 at 2.91 and 2 at 2.94 Å) [SeY₆ octahedron, angles 78 to 101°]"}, "shortest_distances_of_other_pairs_Å": {"Ru–Ru": 3.71}, "lowest_mixture_of_other_formulas": [{"formula": "Y6RuSe5", "space_group": "C2/m", "share_of_atoms": 0.48, "formation_energy_eV_per_atom": -1.784, "structure_is_from": "Alexandria"}, {"formula": "Y5Ru2", "space_group": "C2/c", "share_of_atoms": 0.42, "formation_energy_eV_per_atom": -0.303, "structure_is_from": "the Materials Project"}, {"formula": "Y3Ru2", "space_group": "I4/mmm", "share_of_atoms": 0.1, "formation_energy_eV_per_atom": -0.315, "structure_is_by_analogy": true}], "energy_above_that_mixture_meV_per_atom": 107}, "structure": {"cell": {"a": 8.272, "b": 3.712, "c": 8.68, "beta": 103.09}, "sites": [["Y", "2e", -0.0022, 0.25, 0.1791], ["Y", "2e", 0.6176, 0.25, 0.8975], ["Y", "2e", 0.6972, 0.25, 0.3994], ["Ru", "2e", 0.2624, 0.25, 0.8429], ["Se", "2e", 0.3371, 0.25, 0.3514]], "relaxed_in": "r²SCAN+rVV10", "before_relaxation": {"source": "a calculated one from the Alexandria database", "space_group": "P2_1/m", "cell": {"a": 8.359, "b": 3.851, "c": 8.36, "beta": 97.49}, "sites": [["Y", "2e", 0.0142, 0.25, 0.1729], ["Y", "2e", 0.629, 0.25, 0.9005], ["Y", "2e", 0.678, 0.25, 0.3681], ["Ru", "2e", 0.2391, 0.25, 0.8727], ["Se", "2e", 0.3296, 0.25, 0.3684]]}}, "notes_on_the_results": {"notes": ["DFT reaches this structure both by itself and after a learned potential has taken the relaxation's first steps. No distortion of lower symmetry was looked for, except any that an order of spins or orbitals brings, so the crystal may be unstable against one.", "Through its 1 Se, Y1 shares corners with 5 Y (Y–Se–Y 84 to 157°). Through its 2 Se, Y2 shares an edge with 1 Y, and corners with 8 Y (Y–Se–Y 78 to 178°). Through its 3 Se, Y3 shares edges with 3 Y, and corners with 9 Y (Y–Se–Y 79 to 178°). That count leaves out Ru.", "Only some starts reach its moments, and DFT often gives such a metal moments that the real one lacks, so this one's may not be real."]}, "run_times": {"relaxation_and_ground_state": ["The learned potential PET-MAD, first guess at the structure, which DFT may not use (10 atoms): 10 s on 4 vCPUs (Intel Xeon).", "r²SCAN+rVV10 single point, 3 runs (10 atoms): from 18 s (128 k-points, light settings) to 51 s (36 k-points, spin-polarised) on 4 vCPUs (Intel Xeon), summing to 1.7 min.", "r²SCAN+rVV10 single point, 16 runs: from 8 s (10 atoms, 128 k-points, spin-polarised, light settings) to 6.9 min (40 atoms, 36 k-points, spin-polarised, light settings) on 16 vCPUs, summing to 25 min.", "r²SCAN+rVV10 relaxation, 4 runs (10 atoms): from 21 s (150 k-points, 5 steps) to 56 s (150 k-points, spin-polarised, 7 steps) on 16 vCPUs, summing to 2.4 min.", "r²SCAN+rVV10 single point with band energies (10 atoms, 336 k-points, bands at 253 k-points, spin-polarised): 63 s on 16 vCPUs (AMD EPYC).", "Together these used 7.7 vCPU-hours."]}}